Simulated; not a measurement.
{"formula": "C8H8O2S2", "space_group": "P-1", "property": "relaxed structure and formation energy", "method": {"name": "r²SCAN+rVV10", "program": "dft", "known_error": "On molecular and organic crystals with hydrogen in our tests, none with a Hubbard U, it put 14 formation energies 0.1 eV per atom below their measured enthalpies, and made volumes 5% too small, on average. Its competing phases and elements may have used any of our builds. Put on one zero, their energies agreed within 0.13 meV per atom in nine of ten, but about one magnetic run in fifty ended in another state."}, "notes": ["The hull is built from a list of measured and predicted phases of these elements, in the same method. Most of those were relaxed by a learned potential and then loosely by DFT, which in a few left the potential's cell as it was.", "The formation energy leaves out zero-point energy, which matters with so much hydrogen.", "The cohesive energy is relative to free atoms, and not to free molecules.", "An organic compound can lie far above the hull and still keep, since its bonds change only over high barriers.", "A label such as C1 counts that element's sites, in the structure's order.", "The formation energy is relative to graphite, H₂ molecules, O₂ molecules and orthorhombic S₈.", "Our list of phases has no other structure of this formula, so none was compared."], "caution": "Some of these results are doubtful; see the notes after them.", "values": {"formation_energy_eV_per_atom": -0.168, "energy_above_hull_meV_per_atom": 216, "cohesive_energy_eV_per_atom": 4.78, "band_gap_eV": 1.27, "gap_is_direct": false, "least_direct_gap_eV": 1.35, "density_g_per_cm3": 1.66, "volume_Å3_per_atom": 10.02, "magnetic_order": "none", "dimensions_of_bonding": 0, "is_polar": false, "nearest_neighbours_Å": {"C–H": 1.08, "C–O": 1.23, "C–C": 1.36, "C–S": 1.72}, "neighbours": {"C1": "2 C at 1.36 and 1.50 Å (121° apart) and 1 S at 1.72 Å", "C2": "1 O at 1.23 Å and 2 C at 1.44 and 1.50 Å", "C3": "1 H at 1.08 Å and 2 C at 1.36 and 1.44 Å (C–C–C 121°)", "C4": "3 H at 1.09 Å and 1 S at 1.80 Å", "H1, H2, H3 and H4": "1 C at 1.08 to 1.09 Å", "O": "1 C at 1.23 Å", "S": "2 C at 1.72 and 1.80 Å (103° apart)"}, "lowest_mixture_of_other_formulas": [{"formula": "C", "share_of_atoms": 0.35}, {"formula": "H2O", "space_group": "R-3", "share_of_atoms": 0.3, "formation_energy_eV_per_atom": -1.067, "structure_is_from": "the Materials Project"}, {"formula": "CH4", "space_group": "I-43m", "share_of_atoms": 0.25, "formation_energy_eV_per_atom": -0.258, "structure_is_from": "the Materials Project"}, {"formula": "S", "share_of_atoms": 0.1}], "energy_above_that_mixture_meV_per_atom": 216}, "measured": ["Measured at an unlisted temperature: a = 4.032 Å, b = 5.717 Å, c = 9.626 Å, α = 86.04°, β = 80.60° and γ = 86.09° (Parvez et al., Acta Crystallographica C, 2000; COD 2010884). The relaxed volume is 8.1% smaller. In the measured cell, the relaxed fractional coordinates put every atom but H within 0.10 Å of its measured place, and every H within 0.26 Å. A measured place of H is often rough, above all where it was found with X-rays, which hardly see H and put it too near the atom that it is bonded to.", "Measured: volume 10.90 Å³/atom (293 K, diffraction)."], "structure": {"cell": {"a": 3.819, "b": 5.674, "c": 9.432, "alpha": 85.8, "beta": 79.73, "gamma": 87.53}, "sites": [["C", "2i", 0.0541, 0.4675, 0.3494], ["C", "2i", 0.146, 0.3191, 0.5888], ["C", "2i", 0.187, 0.2967, 0.4355], ["C", "2i", 0.2877, 0.1889, 0.123], ["H", "2i", 0.1182, 0.0483, 0.1783], ["H", "2i", 0.3344, 0.1406, 0.395], ["H", "2i", 0.3103, 0.1858, 0.0064], ["H", "2i", 0.4493, 0.8312, 0.8477], ["O", "2i", 0.2746, 0.1716, 0.6695], ["S", "2i", 0.0891, 0.4736, 0.1651]], "relaxed_in": "r²SCAN+rVV10", "before_relaxation": {"source": "a measured one from the Crystallography Open Database", "space_group": "P-1", "cell": {"a": 4.032, "b": 5.717, "c": 9.626, "alpha": 86.04, "beta": 80.6, "gamma": 86.09}, "sites": [["C", "2i", 0.0574, 0.4705, 0.35], ["C", "2i", 0.1404, 0.3198, 0.5863], ["C", "2i", 0.1864, 0.3021, 0.4351], ["C", "2i", 0.2975, 0.2008, 0.126], ["H", "2i", 0.1646, 0.0766, 0.1726], ["H", "2i", 0.3073, 0.172, 0.3955], ["H", "2i", 0.3274, 0.1874, 0.0258], ["H", "2i", 0.4866, 0.8105, 0.8435], ["O", "2i", 0.2593, 0.1687, 0.664], ["S", "2i", 0.0871, 0.478, 0.1691]]}}, "notes_on_the_results": {"notes": ["DFT reaches this structure both by itself and after a learned potential has taken the relaxation's first steps. No distortion of lower symmetry was looked for, except any that an order of spins or orbitals brings, so the crystal may be unstable against one.", "Its volume ends 8% smaller than in the measured structure from which it began. The calculation leaves out thermal and zero-point expansion.", "The strongest bonds, judged by their lengths, form separate C₈H₈O₂S₂ groups, and the shortest contact between those is H–O at 2.24 Å. Between atoms other than H it is S–S at 3.30 Å.", "No moments survive from a start with parallel spins.", "The band gap is indirect, from a point near k = (−0.16, 0.22, 0.09) to a point near k = (0.06, 0.06, 0.34). The least direct gap lies at a point near k = (0.07, 0, 0.17). Here k is in the reciprocal axes of the conventional cell.", "In our tests on crystals of molecules, so narrow a gap in r²SCAN+rVV10 was typically 25 to 40% narrower than HSE06's, which may itself be too narrow."]}, "run_times": {"relaxation_and_ground_state": ["The learned potential PET-MAD, first guess at the structure, which DFT may not use (20 atoms): 26 s on 4 vCPUs (AMD EPYC).", "r²SCAN+rVV10 single point, 2 runs (20 atoms, 40 k-points, spin-polarised): 7 s each on 16 vCPUs (AMD EPYC).", "r²SCAN+rVV10 relaxation, 5 runs (20 atoms): from 7 s (48 k-points, 2 steps) to 19 s (40 k-points, 16 steps) on 16 vCPUs (AMD EPYC), summing to 61 s.", "r²SCAN+rVV10 single point with band energies, 3 runs (20 atoms, 48 k-points): from 6 s (bands at 45 k-points) to 7 s (bands at 68 k-points) on 16 vCPUs (AMD EPYC), summing to 20 s.", "Together these used 27 vCPU-minutes."]}}